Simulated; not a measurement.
{"formula": "RbLa2Ti2TaO10", "space_group": "P4mm", "property": "band gap", "method": {"name": "HSE06, without phonons or spin–orbit coupling, but for the values that name the coupling", "program": "dft", "known_error": "In our tests on 25 oxides of early transition metals to which it gave 2 to 4 eV, HSE06 missed the measured gap, mostly an edge of absorption, by 0.4 eV on average, and was usually too wide."}, "notes": ["The change that spin–orbit coupling makes to the gap is from HSE06 made self-consistent with it."], "structure": {"cell": {"a": 3.849, "c": 15.349}, "sites": [["Rb", "1a", 0, 0, 0], ["La", "1a", 0, 0, 0.3339], ["La", "1a", 0, 0, 0.6207], ["Ti", "1b", 0.5, 0.5, 0.1988], ["Ti", "1b", 0.5, 0.5, 0.4884], ["Ta", "1b", 0.5, 0.5, 0.7742], ["O", "1b", 0.5, 0.5, 0.0896], ["O", "1b", 0.5, 0.5, 0.3679], ["O", "1b", 0.5, 0.5, 0.6212], ["O", "1b", 0.5, 0.5, 0.8896], ["O", "2c", 0.5, 0, 0.2361], ["O", "2c", 0.5, 0, 0.499], ["O", "2c", 0.5, 0, 0.743]], "relaxed_in": "r²SCAN", "starting_structure": "a calculated one from the Materials Project"}, "values": {"band_gap_eV": 3.72, "gap_type": "indirect", "valence_top_at": "X", "conduction_bottom_at": "Z", "least_direct_gap_eV": 3.8, "least_direct_gap_at": "Γ", "band_gap_with_spin_orbit_eV": 3.72, "least_direct_gap_with_spin_orbit_eV": 3.76}, "ground_state": {"method": "r²SCAN", "program": "dft", "energy_above_hull_meV_per_atom": 24, "band_gap_eV": 2.63, "band_gap_with_spin_orbit_eV": 2.63, "magnetic_order": "none"}, "notes_on_the_results": {"notes": ["The remaining notes are on the crystal's structure and ground state.", "The crystal's relaxation began in space group Cm with 16 atoms in the primitive cell, and ended within 0.03 Å of the higher symmetry of space group P4mm."]}, "run_times": {"this_property": ["HSE06 single point with band energies, 2 runs (16 atoms): 23 s (18 k-points, bands at 3 k-points) and 40 s (36 k-points, bands at 4 k-points) on 16 vCPUs (Intel Xeon).", "HSE06+SOC single point with band energies (16 atoms, 18 k-points, bands at 3 k-points): 2.2 min on 16 vCPUs (AMD EPYC).", "Together these used 52 vCPU-minutes."]}}